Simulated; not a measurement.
{"title": "On α-AlF₃(01-12) with one added AlF₃ unit, Al(NMe₂)₃ hands one NMe₂ to one Al atom, and leaves with one of the surface's halogen atoms", "sort": "barrier of a ligand exchange", "process": "A model of a step in thermal atomic layer etching. Materials and reagents are varied systematically, so this pair needn't be a known or workable etch.", "equation": "F* + Al(NMe₂)₃ → NMe₂* + AlF(NMe₂)₂", "notation": "A star marks what is bound to the surface. Each gas is the one written molecule, though some would condense or form dimers, as those of Al and Ga do strongly. NMe₂ is dimethylamide.", "surface": "α-AlF₃(01-12) with one added AlF₃ unit. The reacting atom is the added Al. It starts with 5 F as neighbours, of which 1 F is terminal. Only paths that hand the ligand to that atom were searched.", "series": [{"series": "On fluorides and fluorinated surfaces, Al(NMe₂)₃ hands one NMe₂ to a metal atom, and leaves with one of the surface's halogen atoms", "what_changes": "the surface", "here": "α-AlF₃(01-12) with one added AlF₃ unit"}, {"series": "On surfaces of AlF₃, Al(NMe₂)₃ hands one NMe₂ to a metal atom, and leaves with one of the surface's halogen atoms", "what_changes": "the face or the site", "here": "α-AlF₃(01-12) with one added AlF₃ unit"}, {"series": "On α-AlF₃(01-12) with one added AlF₃ unit, a reagent hands one NMe₂ to one Al atom, and leaves with one of the surface's halogen atoms", "what_changes": "the reagent", "here": "Al(NMe₂)₃"}, {"series": "On α-AlF₃(01-12) with one added AlF₃ unit, M(NMe₂)₃ hands one NMe₂ to one Al atom, and leaves with one of the surface's halogen atoms", "what_changes": "the central atom M", "here": "Al"}, {"series": "On α-AlF₃(01-12) with one added AlF₃ unit, AlL₃ hands one L to one Al atom, and leaves with one of the surface's halogen atoms", "what_changes": "the ligand L", "here": "NMe₂"}], "method": {"slab": "The slab was cut from the crystal, at r²SCAN+rVV10's lattice, as a stoichiometric and nonpolar one whose ending the learned potential PET-MAD chose. Both its sides were relaxed in r²SCAN+rVV10 before its lowest atoms were held. One formula unit was then put on top, in the lowest place that the potential found, as a model of a rough surface. For this record DFT relaxed all but the 56 held atoms of the slab's 196 (Al₄₉F₁₄₇), in a periodic cell of 13.87 by 13.87 Å at 88° (1.92 nm²) that is 30 Å high.", "dft": "Plane-wave PAW DFT, with a cutoff of 570 eV (around which the plane waves fade out), the Γ point alone, Gaussian smearing of 0.02 eV and a dipole correction. Each gas is one molecule in a box, at the same cutoff. Structures were converged on r²SCAN+rVV10's own forces, to 0.03 eV/Å unless a doubt says otherwise, by our optimiser, in which a learned potential only chooses the next point. Each energy is then a single point with a search for lower electronic states, magnetic ones included. The values in HSE06-D3(BJ), rev-vdW-DF2, RPBE and ωB97M-V are such single points on r²SCAN+rVV10's structures, and not those methods' own minima or saddles. RPBE has no dispersion term, so can put a state that dispersion binds, as it does a large adsorbed molecule, far too high.", "search": "Paths were searched with the potential PET-MAD (PET-MAD-S 1.6, learned from r²SCAN without spin), with D3(BJ) added. From 45 choices of reacting atoms it relaxed 224 poses with the bonds half made, tried to climb from 44 of them to saddles, and drove the bonds from 20 other starts, and found 20 paths, repeats included. The choices were of these sorts: Al goes to a terminal F of the same Al atom; Al goes to a bridging F of the same Al atom; Al goes to a bridging F that isn't bonded to that Al atom. 3 of the lowest paths were then tried in DFT. The record gives one that runs downhill from the gas if there is one, and otherwise the lowest, preferring those without side reactions. A lower path, or another reaction altogether, may exist. Any barrier between the gas and the path's start wasn't searched for in DFT. Where a path's products lie above its saddle, it was ranked mostly by their energy in the potential. The potential also searched for deeper bound states, from about 30 starts in which the ligand had already passed.", "warnings": "The optimiser's points go through the program's interface for dynamics, which can warn of a trajectory's energy whenever the search jumps to an unrelated structure. A real change of electronic state at a given structure shows against its single point, and is then listed as a doubt."}, "known_errors": ["This sort missed our check against the temperatures at which chlorosilanes begin to exchange Cl for F on fluoride powders, which tests only an order. Over 14 cases, the path's highest point over the free reagent in r²SCAN+rVV10 put 16 of 22 like pairs (73%) in the measured order, where the mark was 75% and chance gives 50%. No other reagent or sort of surface was tested. Si(CH₃)₄, which doesn't react, lay above SiCl₄ on 5 of the 5 fluorides that have both values, where the mark was 5 of 6. No single step's measured barrier was found.", "A search with twice the effort and another seed led DFT to a highest saddle or a product over 0.1 eV lower in 8 of 28 repeated cases (by up to 1.19 eV), and to another sort of outcome in 3. On bare oxides alone, it found a lower one in 4 of 7. A finer k-mesh changed 14 cases' energies by 0.003 eV on average (0.4% of their mean size), and by at most 0.01.", "Molecules and crystals passed our check of the changes between like cases, against measured or tabulated enthalpies, which include the vibrations that these energies lack. r²SCAN+rVV10's mean errors, with their shares of the enthalpies' mean size, were 0.17 eV (5%) for 19 sublimations of halides, 0.10 eV (9%) for 13 gaseous dimers and adducts, 0.31 eV (33%) for 9 gas reactions that each exchange two to four F for Cl (half of it from InF₃ alone) and 0.33 eV (35%) for 4 reactions that form gaseous acetylacetonates. In the first two groups its values mostly lie above the enthalpies. On r²SCAN+rVV10's structures the four shares were 4, 8, 50 and 52% in HSE06-D3(BJ); 11, 10, 39 and 46% in rev-vdW-DF2; 43, 42, 41 and 53% in RPBE; 4, 5, 35 and 24% in ωB97M-V.", "Energies are electronic ones, extrapolated to no smearing, with no zero-point, thermal or entropy terms and no spin–orbit coupling. They hold for this slab and coverage, and the slab's size wasn't varied for this case."], "doubts": ["Some of these results are doubtful; see the notes after them."], "reacting_bonds": {"site_and_mechanism": "Al goes to a terminal F of the same Al atom", "bonds_to_form": ["N198–Al193", "Al197–F195"], "bonds_to_break": ["Al197–N198"], "bonds_free_to_break_or_stay": ["F195–Al193"]}, "outcome": "No saddle was found on this path. The atoms were dragged into the product's bonding, and fell out of it when they were let go. So as far as it was followed, this path needs only the rise to the products apart. The rest of the way to the gas wasn't calculated. Off this path, a larger rise is the leaving molecule's desorption (with any later settling of the surface), after the exchange, from the most strongly bound state that a separate search found.", "values": [{"quantity": "rise with no saddle", "definition": "The energy of the products apart less that of the adsorbed complex. r²SCAN+rVV10 found no saddle on the way. The other methods didn't test for one.", "eV": {"r²SCAN+rVV10": 3.01, "HSE06-D3(BJ)": 2.7, "rev-vdW-DF2": 2.42, "RPBE": 0.35, "ωB97M-V": 2.88}, "agreement": "The slab's 4 methods with dispersion span 0.59 eV, or 20% of r²SCAN+rVV10's value."}, {"quantity": "adsorption energy", "definition": "The energy of the adsorbed complex less that of the reactants apart. It's negative where the gas binds. That state is a chemically bound adduct, with Al197–F178 formed. Only places near the reacting sites were searched.", "eV": {"r²SCAN+rVV10": -3.02, "HSE06-D3(BJ)": -2.76, "rev-vdW-DF2": -2.47, "RPBE": -0.44, "ωB97M-V": -2.94}, "agreement": "The slab's 4 methods with dispersion agree on the sign, and span 0.55 eV, or 18% of r²SCAN+rVV10's value. RPBE, without dispersion, has the same sign as r²SCAN+rVV10."}, {"quantity": "reaction energy", "definition": "The energy of the products apart less that of the reactants apart. It's negative where the step releases energy. The surface after was relaxed from this path's end, and may not be in its lowest form.", "eV": {"r²SCAN+rVV10": -0.01, "HSE06-D3(BJ)": -0.06, "rev-vdW-DF2": -0.05, "RPBE": -0.09, "ωB97M-V": -0.05}, "agreement": "The slab's 4 methods with dispersion agree on the sign, and span 0.05 eV."}, {"quantity": "reaction energy once the surface has settled", "definition": "The same equation's energy, with the surface after in the lowest form that a separate search found for the ligand on that atom. It was relaxed by DFT, at a cutoff of 570 eV throughout, and no path to it was calculated. This record's doubts don't cover that form.", "eV": {"r²SCAN+rVV10": -0.8, "rev-vdW-DF2": -0.79, "RPBE": -0.35, "HSE06-D3(BJ)": -0.78, "ωB97M-V": -0.85}, "agreement": "The slab's 4 methods with dispersion agree on the sign, and span 0.07 eV, or 9% of r²SCAN+rVV10's value. RPBE, without dispersion, has the same sign as r²SCAN+rVV10."}, {"quantity": "energy of the deepest bound state that a separate search found", "definition": "From the reactants apart. The potential proposed it, and DFT relaxed it. The way into it wasn't calculated. In it the exchange is done, and the molecule that is to leave is still adsorbed. It has the bonds Al17–F195 1.80, Al29–H212 1.98, F179–Al197 1.83, Al193–N198 1.75, F195–Al197 1.78, Al197–N207 1.79 and Al197–N216 1.76 Å.", "eV": {"r²SCAN+rVV10": -3.12, "HSE06-D3(BJ)": -2.91, "rev-vdW-DF2": -2.65, "RPBE": -1.21, "ωB97M-V": -3.0}, "agreement": "The slab's 4 methods with dispersion agree on the sign, and span 0.47 eV, or 15% of r²SCAN+rVV10's value. RPBE, without dispersion, has the same sign as r²SCAN+rVV10."}, {"quantity": "rise from that state", "definition": "The energy of the leaving gas and the surface after the step, less that state's. It is the leaving molecule's desorption (with any later settling of the surface), after the exchange, from the most strongly bound state that a separate search found. It matters only if the molecule reaches that state. The other values count from the path's own states.", "eV": {"r²SCAN+rVV10": 3.11, "HSE06-D3(BJ)": 2.85, "rev-vdW-DF2": 2.6, "RPBE": 1.12, "ωB97M-V": 2.95}, "agreement": "The slab's 4 methods with dispersion span 0.51 eV, or 16% of r²SCAN+rVV10's value."}], "notes": ["DFT also converged a saddle of a proposed path, at -0.91 eV from the reactants apart, which isn't on the path that is given."], "states": {"about": "All of these are r²SCAN+rVV10's, unless a key names another method. An atom's number is its place in the cell, and a bonded neighbour is any atom within about 1.3 times the sum of the covalent radii, which at a saddle can be a mere contact. Energies count from the surface before the step, with any arriving gas far away. A slab's gap and edges are those of the whole thin slab at its k-points, surface states and underside included, so they aren't the material's own. Where a molecule has no bound empty level, its LUMO is a state of its box. The dipole is the whole cell's, and is positive where its positive end is on top.", "in_order": [{"state": "the surface before the step", "is": "a minimum", "lengths_Å": {"F195–Al193": 1.63}, "bonded_neighbours_Å": {"Al193": "F195 1.63, F181 1.83, F196 1.84, F194 1.84, F183 1.85", "F195": "Al193 1.63"}, "bader_charges_e": {"Al193": 2.64, "F195": -0.86}, "gap_eV": {"r²SCAN+rVV10": 6.67, "HSE06-D3(BJ)": 8.11}, "band_edges_from_the_vacuum_eV": {"r²SCAN+rVV10": {"highest_filled": -9.94, "lowest_empty": -3.27}, "HSE06-D3(BJ)": {"highest_filled": -11.13, "lowest_empty": -3.02}}, "dipole_e_Å": 0.18}, {"state": "the arriving gas", "is": "a molecule of AlC₆H₁₈N₃", "lengths_Å": {"Al197–N198": 1.78}, "bonded_neighbours_Å": {"Al197": "N216 1.78, N198 1.78, N207 1.78", "N198": "C199 1.45, C200 1.45, Al197 1.78"}, "bader_charges_e": {"Al197": 2.46, "N198": -1.51}, "homo_lumo_gap_eV": {"r²SCAN+rVV10": 4.43, "HSE06-D3(BJ)": 4.91}}, {"state": "the adsorbed complex", "is": "a minimum off the path, the lowest that was found with the gas whole, which may lie at another site", "energy_eV": -3.02, "lengths_Å": {"Al197–N198": 1.78, "Al197–F178": 1.79, "N216–Al16": 2.01}, "bonded_neighbours_Å": {"Al16": "F103 1.77, F101 1.79, F104 1.83, F100 1.84, F102 1.92, N216 2.01", "F178": "Al18 1.77, Al197 1.79", "Al197": "N198 1.78, N207 1.81, N216 1.97, F178 1.79", "N198": "C200 1.45, C199 1.45, Al197 1.78", "N216": "C218 1.49, C217 1.50, Al197 1.97, Al16 2.01"}, "bader_charges_e": {"Al16": 2.64, "F178": -0.9, "Al197": 2.53, "N198": -1.49, "N216": -1.52, "sum over the atoms from the gas": 0.15}, "gap_eV": {"r²SCAN+rVV10": 2.66, "HSE06-D3(BJ)": 3.58}, "dipole_e_Å": 1.08, "other_bonds_since_the_reactants": "Al16–N216, Al17–H215 and F178–Al197 formed"}, {"state": "the path's start", "is": "a minimum", "energy_eV": -0.67, "lengths_Å": {"N198–Al193": 3.48, "Al197–F195": 2.07, "Al197–N198": 1.81, "F195–Al193": 1.66}}, {"state": "the path's end", "is": "no minimum, but the point to which the atoms were dragged", "energy_eV": -0.04, "lengths_Å": {"N198–Al193": 1.76, "Al197–F195": 1.65, "Al197–N198": 3.9, "F195–Al193": 4.22}}, {"state": "the surface after the step", "is": "a minimum", "lengths_Å": {"N198–Al193": 1.75}, "bonded_neighbours_Å": {"Al193": "N198 1.75, F181 1.86, F196 1.86, F194 1.86, F183 1.90", "N198": "C200 1.45, C199 1.45, Al193 1.75"}, "bader_charges_e": {"Al193": 2.6, "N198": -1.52}, "gap_eV": {"r²SCAN+rVV10": 2.59, "HSE06-D3(BJ)": 3.56}, "band_edges_from_the_vacuum_eV": {"r²SCAN+rVV10": {"highest_filled": -5.42, "lowest_empty": -2.83}, "HSE06-D3(BJ)": {"highest_filled": -6.14, "lowest_empty": -2.58}}, "dipole_e_Å": 0.64}, {"state": "the leaving gas", "is": "a molecule of AlC₄H₁₂N₂F", "lengths_Å": {"Al197–F195": 1.65}, "bonded_neighbours_Å": {"F195": "Al197 1.65", "Al197": "F195 1.65, N207 1.76, N216 1.76"}, "bader_charges_e": {"F195": -0.89, "Al197": 2.5}, "homo_lumo_gap_eV": {"r²SCAN+rVV10": 4.42, "HSE06-D3(BJ)": 5.01}}]}, "structures": {"about": "Positions in Å of the reacting groups and the atoms that hold them, with the vacuum along +z. The minima and saddles are r²SCAN+rVV10's. The slab is periodic in its plane, so two bonded atoms may be printed a cell apart.", "the path's start": "F181 3.52 0.86 16.35; F183 1.05 3.36 16.58; Al193 2.31 2.05 16.95; F194 1.09 0.83 16.39; F195 2.34 2.07 18.61; F196 3.59 3.26 16.42; Al197 2.03 0.50 19.92; N198 2.94 -0.72 18.95; C199 4.39 -0.65 18.83; C200 2.48 -2.05 18.64; H201 4.73 -0.91 17.82; H202 4.90 -1.35 19.51; H203 4.75 0.36 19.06; H204 2.95 -2.82 19.27; H205 2.71 -2.33 17.59; H206 1.40 -2.14 18.76; N207 2.87 1.26 21.30; C208 2.62 2.60 21.77; C209 3.85 0.58 22.11; H210 1.87 3.10 21.15; H211 3.53 3.22 21.74; H212 2.25 2.62 22.80; H213 4.02 -0.43 21.74; H214 4.82 1.10 22.10; H215 3.54 0.50 23.16; N216 0.24 0.42 19.89; C217 -0.55 0.95 20.98; C218 -0.61 -0.11 18.85; H219 -1.23 0.19 21.40; H220 -1.19 1.80 20.65; H221 0.09 1.31 21.79; H222 -1.22 0.67 18.36; H223 -1.31 -0.86 19.24; H224 -0.02 -0.61 18.07", "the surface after the step": "F181 3.50 0.83 16.36; F183 1.04 3.38 16.56; Al193 2.30 2.06 17.06; F194 1.07 0.82 16.42; F196 3.58 3.25 16.42; N198 2.36 2.01 18.81; C199 3.28 2.79 19.61; C200 1.48 1.20 19.63; H201 3.91 2.15 20.23; H202 2.74 3.47 20.29; H203 3.94 3.40 18.99; H204 0.87 1.82 20.30; H205 2.05 0.51 20.26; H206 0.80 0.61 19.01", "the deeper bound state": "Al17 7.38 0.35 14.71; Al29 10.66 -3.03 14.64; F179 7.15 -2.63 16.52; F181 3.49 0.83 16.36; F183 1.04 3.39 16.57; Al193 2.30 2.06 17.04; F194 1.06 0.82 16.42; F195 7.81 -0.12 16.39; F196 3.58 3.26 16.42; Al197 7.95 -1.40 17.62; N198 2.36 2.00 18.79; C199 1.96 0.84 19.57; C200 2.78 3.10 19.63; H201 1.11 1.08 20.24; H202 2.78 0.48 20.21; H203 1.65 0.02 18.93; H204 3.64 2.82 20.26; H205 1.98 3.44 20.29; H206 3.10 3.96 19.02; N207 9.59 -2.05 17.90; C208 10.15 -3.29 17.51; C209 10.57 -1.20 18.57; H210 9.42 -4.05 17.25; H211 10.84 -3.70 18.25; H212 10.88 -3.20 16.60; H213 10.12 -0.24 18.84; H214 10.95 -1.68 19.48; H215 11.43 -0.98 17.92; N216 6.91 -0.88 18.94; C217 7.03 -1.40 20.29; C218 5.81 0.05 18.82; H219 6.13 -1.95 20.60; H220 7.18 -0.59 21.02; H221 7.88 -2.08 20.37; H222 5.90 0.88 19.54; H223 4.84 -0.43 19.00; H224 5.78 0.50 17.82"}, "notes_on_the_results": {"doubts": ["DFT also followed a path whose top lies 0.76 eV lower. It was passed over for a side reaction or for its product, so there may be an easier way.", "In the adsorbed complex, from which the rise with no saddle counts, the gas is bonded to Al16 and F178 and not to the reacting site. In r²SCAN+rVV10 2.34 eV of that value is its move from there to the path's start.", "This path leaves the surface 0.79 eV above its lowest form, so its reaction energy, and any rise to its products, overstate what the exchange has to cost."]}, "run_times": ["search for a molecule's low forms with the learned potential OrbMol-v2, 2 runs (20 to 28 atoms): 76 to 80 s each on 8 vCPUs (AMD EPYC, Intel Xeon).", "search for the step's paths with the learned potential PET-MAD and D3(BJ) (224 atoms): 16,427 s on 16 vCPUs (AMD EPYC).", "r²SCAN+rVV10 relaxation, with the learned potential PET-MAD choosing the steps, 13 runs (196 to 224 atoms): 78 to 719 s each on 16 vCPUs (AMD EPYC, AMD EPYC 9755, Intel Xeon, Intel Xeon 6975P-C, Intel Xeon Platinum 8488C).", "r²SCAN+rVV10 single point, with a search for lower electronic states, 15 runs (196 to 224 atoms): 101 to 375 s each on 16 vCPUs (AMD EPYC, AMD EPYC 9755, Intel Xeon 6975P-C, Intel Xeon Platinum 8259CL).", "r²SCAN+rVV10 relaxation of a molecule in the DFT code, with the learned potential PET-MAD choosing the steps, 3 runs (20 to 28 atoms): 55 to 72 s each on 8 vCPUs (AMD EPYC 9755, Intel Xeon).", "r²SCAN+rVV10 single point of a molecule in the DFT code, with a search for lower electronic states, 3 runs (20 to 28 atoms): 41 to 79 s each on 8 vCPUs (AMD EPYC, AMD EPYC 9755, Intel Xeon).", "r²SCAN+rVV10 search for saddles and their ends in the DFT code, with the learned potential PET-MAD choosing the steps (224 atoms): 14,768 s on 16 vCPUs (Intel Xeon 6975P-C).", "rev-vdW-DF2 single point of a molecule in the DFT code, with a search for lower electronic states, 3 runs (20 to 28 atoms): 28 to 51 s each on 8 vCPUs (AMD EPYC, AMD EPYC 9755).", "RPBE single point of a molecule in the DFT code, with a search for lower electronic states, 3 runs (20 to 28 atoms): 17 to 25 s each on 8 vCPUs (AMD EPYC, AMD EPYC 9755).", "HSE06-D3(BJ) single point of a molecule in the DFT code, with a search for lower electronic states, 2 runs (20 to 28 atoms): 12 to 13 s each on one H100.", "ωB97M-V single point of a molecule in the DFT code, with a search for lower electronic states, 2 runs (20 to 28 atoms): 16 to 18 s each on one H100.", "rev-vdW-DF2 single point, with a search for lower electronic states, 4 runs (196 to 224 atoms): 75 to 139 s each on 16 vCPUs (AMD EPYC, Intel Xeon 6975P-C).", "RPBE single point, with a search for lower electronic states, 4 runs (196 to 224 atoms): 81 to 138 s each on 16 vCPUs (AMD EPYC, Intel Xeon, Intel Xeon 6975P-C).", "HSE06-D3(BJ) single point, with a search for lower electronic states, 3 runs (196 to 204 atoms): 17 to 20 s each on one H200.", "ωB97M-V single point, with a search for lower electronic states, 2 runs (196 to 224 atoms): 44 to 63 s each on one H100.", "rev-vdW-DF2 single points on 2 structures in the DFT code, with a search for lower electronic states (224 atoms): 360 s on 16 vCPUs (AMD EPYC 9755).", "RPBE single points on 2 structures in the DFT code, with a search for lower electronic states (224 atoms): 239 s on 16 vCPUs (AMD EPYC 9755).", "HSE06-D3(BJ) single points on 2 structures in the DFT code, with a search for lower electronic states (224 atoms): 46 s on one H100.", "ωB97M-V single points on 2 structures in the DFT code, with a search for lower electronic states (224 atoms): 118 s on one H100.", "r²SCAN+rVV10 force constants by finite differences in the DFT code, 3 runs (196 to 224 atoms): 732 to 3,701 s each on 16 vCPUs (AMD EPYC, AMD EPYC 9755, Intel Xeon 6975P-C).", "r²SCAN+rVV10 force constants by finite differences in the DFT code, 2 runs (20 to 28 atoms): 318 to 1,426 s each on 8 vCPUs (AMD EPYC 9755).", "search for bound states with the learned potential PET-MAD and D3(BJ) (224 atoms): 610 s on 16 vCPUs (Intel Xeon).", "HSE06-D3(BJ) single point, with a search for lower electronic states (224 atoms): 32 s on one H100.", "ωB97M-V single point, with a search for lower electronic states, 2 runs (196 to 204 atoms): 51 to 52 s each on one H200.", "search for low forms with the learned potential PET-MAD and D3(BJ) (204 atoms): 1,987 s on 16 vCPUs (AMD EPYC).", "r²SCAN+rVV10 relaxation of a molecule in the DFT code, with the learned potential OrbMol-v2 choosing the steps, 2 runs (20 to 28 atoms): 33 to 34 s each on 16 vCPUs (AMD EPYC).", "r²SCAN+rVV10 single point of a molecule in the DFT code, with a search for lower electronic states, 2 runs (20 to 28 atoms): 36 to 44 s each on 16 vCPUs (AMD EPYC).", "rev-vdW-DF2 single point of a molecule in the DFT code, with a search for lower electronic states (28 atoms): 29 s on 16 vCPUs (AMD EPYC).", "RPBE single point of a molecule in the DFT code, with a search for lower electronic states (28 atoms): 14 s on 16 vCPUs (AMD EPYC).", "HSE06-D3(BJ) single point of a molecule in the DFT code, with a search for lower electronic states (28 atoms): 14 s on one H200.", "ωB97M-V single point of a molecule in the DFT code, with a search for lower electronic states, 2 runs (20 to 28 atoms): 16 to 25 s each on one H200.", "a run of the DFT code that needed more memory (20 atoms): 30 s on 8 vCPUs (AMD EPYC).", "HSE06-D3(BJ) single point of a molecule in the DFT code, with a search for lower electronic states (20 atoms): 99 s on 16 vCPUs (Intel Xeon)."]}